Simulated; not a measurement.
{"formula": "CaSnSiO5", "space_group": "C2/c", "property": "the electronic and static permittivities, Born charges and optical vibrations at Γ", "method": {"name": "the dielectric response, starting from the crystal as relaxed in r²SCAN0", "program": "our DFT code", "run_in": "r²SCAN0", "as_run": ["Our DFT code calculated the response to a field and the vibrations at Γ by perturbation theory in r²SCAN0, for the relaxed crystal. The force constants come from a coarser k-mesh than usual, and are corrected by the change that r²SCAN shows between the two."], "by_quantity": ["birefringence: r²SCAN0, of the electrons alone, at long wavelengths; in size", "refractive index: r²SCAN0, of the electrons alone, at long wavelengths"], "in_general": "Perturbation theory gives the electronic permittivity and, except in most magnets, the Born charges. Where it can't take the ground state's functional, another stands in. Harmonic vibrations give the ions' part. Against measurements, r²SCAN's electronic permittivity was typically 5% off (HSE06's 2%), at worst 31% high or 66% low, and the top frequency 3%. Across 120 crystals, r²SCAN's static permittivity was typically 4% off below 20, and 21% above. Our DFT code gives the electrons' response and force constants. A repeat uses VASP. Our own scripts take slopes where runs give only forces or Berry phases, impose symmetry and sum rules, find the modes, and apply Gonze and Lee's formulas."}, "notes": ["Our DFT code calculated the response to a field and the vibrations at Γ by perturbation theory in r²SCAN0, for the relaxed crystal. The force constants come from a coarser k-mesh than usual, and are corrected by the change that r²SCAN shows between the two."], "values": {"electronic_permittivity": 2.96, "static_permittivity": 16.0, "refractive_index": 1.722, "birefringence": 0.043, "lowest_optical_vibration_at_Γ_in_cm⁻¹": 29, "highest_vibration_at_Γ_without_the_longitudinal_shift_in_cm⁻¹": 996, "highest_vibration_at_Γ_with_the_longitudinal_shift_in_cm⁻¹": 1042}, "structure": {"cell": {"a": 6.66, "b": 8.847, "c": 7.14, "beta": 113.52}, "sites": [["Ca", "4e", 0, 0.3362, 0.25], ["Sn", "4a", 0, 0, 0], ["Si", "4e", 0, 0.6811, 0.25], ["O", "4e", 0, 0.0859, 0.25], ["O", "8f", 0.1078, 0.2129, 0.6274], ["O", "8f", 0.1761, 0.4333, 0.9111]], "relaxed_in": "r²SCAN0", "starting_structure": "a measured one from the Crystallography Open Database"}, "notes_on_the_results": {"notes": ["Electronic permittivity ε∞, with the ions held: 3.04 along b, and from 2.90 to 2.96 in the plane of a and c, with a mean of 2.96. Well below the gap and above the vibrations, the mean gives a refractive index of 1.722, and the birefringence is 0.043.", "Born charges in e, as means over directions: Ca +2.43 (principal values +2.14, +2.43 and +2.73), Sn +4.14, Si +3.25 (principal values +3.00, +3.19 and +3.55), O1 −1.96 (principal values −2.57, −1.96 and −1.35), O2 −1.95 (principal values −2.66, −1.69 and −1.51), O3 −1.98 (principal values −2.84, −1.67 and −1.42).", "Static permittivity, with the ions free and the cell held: 7.98 along b, and from 9.50 to 30.4 in the plane of a and c, with a mean of 16.0. Of the 13.0 that the ions add to the mean, 7.63 comes from the vibration at 54 cm⁻¹ (kinetic energy 80% Ca and 14% Sn). The polar vibrations' mean frequency, weighted by what each adds and taken over inverse squares, is 69 cm⁻¹.", "Optical vibrations at Γ, without the longitudinal shift, run from 29 to 996 cm⁻¹, and number 45. The lowest one's kinetic energy is 80% Ca and 18% O, and the highest one's 69% O and 31% Si. With the field that a long polar wave brings, the highest frequency in any direction is 1042 cm⁻¹, and that vibration's kinetic energy is 57% O and 41% Si."]}, "run_times": {"this_calculation": ["Our DFT code, r²SCAN0 DFPT Γ-point phonons with their ground state (16 atoms, 3×3×3 k-mesh): 23 min on 16 vCPUs (Intel Xeon).", "Our DFT code, r²SCAN DFPT Γ-point phonons with their ground state, 2 runs (16 atoms): 16 s (3×3×3 k-mesh) and 55 s (48 k-points) on 16 vCPUs.", "Our DFT code, r²SCAN0 single point (16 atoms, 16 k-points): 18 s on 16 vCPUs (Intel Xeon).", "Our DFT code, r²SCAN0 DFPT permittivity and Born charges with their ground state (16 atoms, 16 k-points): 2.9 min on 16 vCPUs (Intel Xeon).", "Together these used 7.2 vCPU-hours."]}}